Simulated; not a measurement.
{"formula": "SrCoRhGe2", "space_group": "I-4m2", "property": "Bader charges", "method": {"name": "r²SCAN, with Bader's analysis of the density", "program": "our DFT code", "known_error": "In our tests on over 100 crystals, our DFT code's and VASP's mean charges of an element differed by 0.01 e in the median, and by about 0.3 e at most, in perchlorates, where our DFT code's match a calculation with all the electrons."}, "notes": ["A Bader charge is not an oxidation state: in a salt it's usually smaller, and in an alloy it also counts how the atoms share the space.", "Our own script averages the atoms' charges, and gives any maximum of the density on a bond between two like atoms of a non-metal or metalloid to those atoms.", "Electrons between the atoms, as in an electride, count as an atom's unless the density has a maximum there.", "The remaining notes are on the crystal's structure and ground state.", "r²SCAN puts the magnetic metals Cr, Fe and Co too low in energy beside many of their compounds, so one that has been made can seem unstable, most of all where that element is among its competing phases."], "caution": "The crystal's structure or ground state is in some doubt; see the notes after the results.", "values": {"mean_charges_e": {"Sr": 1.39, "Co": -0.1, "Rh": -0.72, "Ge": -0.29}, "mean_basin_volumes_Å3": {"Sr": 17.8, "Co": 14.5, "Rh": 19.9, "Ge": 19.8}}, "structure": {"cell": {"a": 4.107, "c": 10.884}, "sites": [["Sr", "2a", 0, 0, 0], ["Co", "2c", 0, 0.5, 0.25], ["Rh", "2d", 0, 0.5, 0.75], ["Ge", "4e", 0, 0, 0.3637]], "relaxed_in": "r²SCAN", "starting_structure": "a calculated one from the Open Quantum Materials Database"}, "ground_state": {"method": "r²SCAN", "program": "our DFT code", "energy_above_hull_meV_per_atom": 30, "magnetic_order": "antiferromagnetic"}, "notes_on_the_results": {"notes": ["The remaining notes are on the crystal's structure and ground state.", "Only some starts reach its moments, and DFT often gives such a metal moments that the real one lacks, so this one's may not be real."]}, "run_times": {"this_property": ["Our DFT code, r²SCAN single point with Bader charges (10 atoms, 576 k-points, spin-polarised): 74 s on 16 vCPUs (AMD EPYC)."]}}